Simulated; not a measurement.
{"formula": "YTiFe10", "space_group": "Pmmm", "property": "magnetic ground state among collinear orders", "method": {"name": "r²SCAN", "program": "dft", "known_error": "On metals of V to Ni other than oxides and halides in our tests, it told rightly whether a magnet has a net moment or is an antiferromagnet in 82 of 96, made strong magnets' net moments 14% too large on average, and gave moments to 13 of 22 that have no magnetic order. Its competing phases and elements may have used any of our builds. Put on one zero, their energies agreed within 0.13 meV per atom in nine of ten, but about one magnetic run in fifty ended in another state."}, "notes": ["The moments are spins alone, and a site's is that within a sphere whose radius is about 0.4 of its atom's shortest bond.", "A label such as Fe1 counts that element's sites, in the structure's order.", "Moments that are too large can reverse the polarisation's sign, as they do in iron.", "r²SCAN puts the magnetic metals Cr, Fe and Co too low in energy beside many of their compounds, so one that has been made can seem unstable, most of all where that element is among its competing phases.", "In our tests r²SCAN made most magnetic metals' net moments too large, a few by over half. A weak moment can be several times too large, and even a large one may not be real."], "caution": "Some of these results are doubtful; see the notes after them.", "structure": {"cell": {"a": 3.999, "b": 4.936, "c": 8.597}, "sites": [["Y", "1a", 0, 0, 0], ["Ti", "1g", 0, 0.5, 0.5], ["Fe", "1d", 0.5, 0, 0.5], ["Fe", "1f", 0.5, 0.5, 0], ["Fe", "2q", 0, 0, 0.3417], ["Fe", "2r", 0, 0.5, 0.1826], ["Fe", "4v", 0.5, 0.2519, 0.2571]], "relaxed_in": "r²SCAN", "starting_structure": "a calculated one from the Alexandria database"}, "values": {"magnetic_order": "ferrimagnetic", "kind_of_order_is_decided_in_this_method": true, "net_moment_μB_per_formula_unit": 23.14, "magnetisation_T": 1.59, "site_moments_μB": {"Y": -0.36, "Ti": -1.25, "Fe1": 2.63, "Fe2": 2.9, "Fe3": 2.68, "Fe4": 2.69, "Fe5": 2.69}, "spin_polarisation_at_fermi_level_percent": -45, "list_of_orders": [{"order": "the ground state's order (spins opposed in none of the Fe1–Fe3 pairs at 2.42 Å, none of the Fe1–Fe5 pairs at 2.43 Å, none of the Fe4–Fe5 pairs at 2.43 Å, none of the Fe2–Fe5 pairs at 2.53 Å, all of the Fe4–Ti pairs at 2.73 Å and all of the Fe2–Ti pairs at 4.74 Å)", "energy_meV_per_magnetic_atom": 0}, {"order": "spins opposed in none of the Fe1–Fe3 pairs at 2.42 Å, none of the Fe1–Fe5 pairs at 2.43 Å, none of the Fe4–Fe5 pairs at 2.43 Å, all of the Fe2–Fe5 pairs at 2.53 Å, all of the Fe4–Ti pairs at 2.73 Å and none of the Fe2–Ti pairs at 4.74 Å", "energy_meV_per_magnetic_atom": 93}, {"order": "spins opposed in all of the Fe1–Fe3 pairs at 2.42 Å, all of the Fe1–Fe5 pairs at 2.43 Å, none of the Fe4–Fe5 pairs at 2.43 Å, none of the Fe2–Fe5 pairs at 2.53 Å, all of the Fe4–Ti pairs at 2.73 Å and all of the Fe2–Ti pairs at 4.74 Å", "energy_meV_per_magnetic_atom": 104}]}, "ground_state": {"method": "r²SCAN", "program": "dft", "energy_above_hull_meV_per_atom": 117}, "notes_on_the_results": {"notes": ["By their coarse meshes of k-points, the list's energies can be several meV off.", "The polarisation is averaged over about 0.1 eV, and is negative since it favours the minority spin.", "Spins are parallel out to 2.54 Å, and opposed in all of the Fe4–Ti pairs at 2.73 Å and in all of the Fe3–Ti pairs at 2.82 Å.", "This is the lowest state found from 87 collinear starts. The list's distances and energies, per Ti or Fe atom, are from rougher runs with fewer k-points, on the structure relaxed from parallel spins. Some spins of a parallel start turned over by themselves, so there is no relaxed parallel state to compare with. The list leaves out further states, from +106 up."]}}